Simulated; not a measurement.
{"formula": "TaAl2", "space_group": "Cmcm", "property": "plasma frequency and Fermi velocity", "method": {"name": "r²SCAN", "program": "The DFT code and BoltzTraP2 26.3.1", "known_error": "In our tests on 28 metals, its plasma frequencies missed the measured ones by 13% in the median and were mostly too high, most of all in the magnets Fe and FeSn, at 1.7 and 2.6 times the measured."}, "notes": ["BoltzTraP2 interpolated the bands from 364 irreducible k-points. The sums over the Fermi surface are at 300 K, without spin–orbit coupling. The plasma frequency is Drude's, unscreened. All electrons are taken to have one mean free path λ, which isn't calculated. Correlations that make electrons heavier are left out."], "structure": {"cell": {"a": 3.904, "b": 13.186, "c": 3.768}, "sites": [["Ta", "4c", 0, 0.0863, 0.25], ["Al", "4c", 0, 0.4241, 0.25], ["Al", "4c", 0, 0.7499, 0.25]], "relaxed_in": "r²SCAN", "starting_structure": "a calculated one from the Alexandria database"}, "values": {"plasma_frequency_eV": 4.39, "rms_fermi_velocity_1e5_m_per_s": 6.59, "resistivity_times_mean_free_path_1e-16_ohm_m2": 17.9, "lowest_plasma_frequency_eV": 3.55, "highest_plasma_frequency_eV": 5.52, "resistivity_times_mean_free_path_along_best_axis_1e-16_ohm_m2": 11.6, "resistivity_times_mean_free_path_along_worst_axis_1e-16_ohm_m2": 25.4}, "ground_state": {"method": "r²SCAN", "program": "dft", "energy_above_hull_meV_per_atom": 63, "magnetic_order": "none"}, "notes_on_the_results": {"notes": ["The plasma frequency is 5.52 eV along c, 3.85 along b and 3.55 along a, with a root mean square of 4.39. On their own k-mesh, these sums have 0.27 states per eV and atom at the Fermi level.", "The resistivity times λ is 11.6 × 10⁻¹⁶ Ω m² along c, 23.9 along b and 25.4 along a, with a harmonic mean of 17.9.", "The remaining notes are on the crystal's structure and ground state.", "Another structure of this formula, one from Alexandria in space group Pnma, lies 22 meV per atom below the crystal."]}, "run_times": {"this_property": ["r²SCAN single point with band energies, 2 runs (6 atoms, 480 k-points): 10 s (bands at 320 k-points) and 12 s (bands at 138 k-points) on 4 vCPUs (AMD EPYC).", "r²SCAN single point with band energies (6 atoms, 480 k-points, bands at 364 k-points): 5 s on 16 vCPUs (AMD EPYC).", "BoltzTraP2, band interpolation and Boltzmann transport, 2 runs (6 atoms, 4 bands): 6 s (138 irreducible k-points) and 6 s (364 irreducible k-points) on 4 vCPUs (AMD EPYC).", "Together these used 3.6 vCPU-minutes."]}}